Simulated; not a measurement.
{"material": "amorphous MgZnO₂ on Si", "family": "amorphous insulators on silicon, germanium and other cubic channels", "design": {"channel": "Si", "host": "Zn", "guest": "Mg", "share": 0.5, "nitrogen": 0}, "what": "one cell of amorphous MgZnO₂", "formula": "Mg34Zn34O68", "method": "Quenched from the melt with the learned potential PET-MAD, which also gave the vibrations, and relaxed with its cell in r²SCAN (our DFT code). The gap with vibrations is from one snapshot, so its difference from the gap at rest is noisy. A gap is at Γ. It passes over one filled level for every 20 anions, and up to as many empty ones that are spread over fewer than ten atoms. The optical permittivity is from r²SCAN in VASP.", "check_against_measurements": {"summary": "This method failed its check, against internal photoemission from one group on 12 channels and photoemission from seven groups on silicon. Between channels, a change in the insulator's conduction edge over the channel's valence edge was 0.68 eV off (root mean square), where 0.5 was allowed and predicting no change gives 0.70. A change of insulator was 0.69 eV off for electrons, against 0.64, and 0.87 for holes, against 0.92. Without silica, both were about twice as far off as predicting no change. Against internal photoemission, the conduction edges of insulators other than silica lay 0.5 eV too low on silicon, on average, and 0.5 eV too high on germanium. Barriers for holes were 0.7 eV too high on average, and Al₂O₃'s and HfO₂'s on silicon 0.9 to 2.3 eV too high. Nine of the alloy channels weren't compared, SiGe among them. The channel's gap, which the barrier for electrons subtracts, is unchecked, as are the density, the permittivity and the bonds.", "properties": {}}, "caveats": ["By our own rule, a cell is partly crystallised if its cations' strongest Bragg peak is over half a perfect crystal's. Glassy ones have 0.15 to 0.4 of it, and some lie between.", "The hybrid's gaps of these glasses can miss those of real films by about 2 eV either way. Silica's is 9.9 eV against a measured 8.9 (Afanas'ev and Stesmans, 2000)."], "quench_ps": 14.4, "partly_crystallised": false, "density_g_cm3": 4.344, "optical_permittivity_zz": 3.557, "gap_ev": {"r2scan": 2.042, "hse06": 3.176, "dielectric_dependent_pbe0": 4.199, "dielectric_dependent_pbe0_with_vibrations": 3.901}, "cations": {"Mg": {"anions_around": 4.647, "median_bond_angstrom": 2.039}, "Zn": {"anions_around": 3.971, "median_bond_angstrom": 1.992}}, "largest_force_left_ev_angstrom": 0.034, "structure_from_learned_potential": {"lattice_angstrom": [[11.707, 0.0, 0.0], [0.0, 11.707, 0.0], [0.0, 0.0, 11.707]], "sites_fractional": [["O", 0.5017, 0.1521, 0.4416], ["O", 0.0595, 0.951, 0.4028], ["O", 0.9965, 0.5999, 0.9887], ["Zn", 0.9001, 0.6382, 0.8494], ["O", 0.8436, 0.3562, 0.6137], ["Mg", 0.3668, 0.6946, 0.5942], ["Mg", 0.4888, 0.9496, 0.2211], ["O", 0.528, 0.7005, 0.532], ["O", 0.6559, 0.5378, 0.3282], ["O", 0.8873, 0.8168, 0.8357], ["Zn", 0.2217, 0.2848, 0.3387], ["Mg", 0.5557, 0.8677, 0.5257], ["Mg", 0.5461, 0.6569, 0.369], ["O", 0.3396, 0.9732, 0.8121], ["Mg", 0.9818, 0.9039, 0.9524], ["Mg", 0.9091, 0.1142, 0.8473], ["O", 0.1406, 0.8782, 0.6768], ["Mg", 0.4532, 0.6905, 0.143], ["Zn", 0.2392, 0.8234, 0.7953], ["Zn", 0.6649, 0.6734, 0.6304], ["Mg", 0.4499, 0.9934, 0.9692], ["O", 0.3833, 0.7402, 0.7658], ["Zn", 0.1387, 0.0882, 0.442], ["O", 0.0066, 0.8295, 0.1087], ["O", 0.0269, 0.6393, 0.7356], ["Mg", 0.3226, 0.8047, 0.3539], ["O", 0.2629, 0.5326, 0.8012], ["O", 0.0677, 0.2365, 0.3995], ["Zn", 0.6938, 0.8649, 0.3162], ["O", 0.8617, 0.874, 0.3066], ["O", 0.2915, 0.0315, 0.0366], ["O", 0.7412, 0.7279, 0.0375], ["Mg", 0.1454, 0.3913, 0.1363], ["O", 0.6419, 0.1957, 0.6288], ["Zn", 0.5899, 0.3938, 0.34], ["O", 0.4815, 0.9752, 0.6341], ["Zn", 0.785, 0.217, 0.339], ["Zn", 0.8556, 0.9697, 0.1719], ["Zn", 0.3719, 0.1441, 0.7811], ["Mg", 0.811, 0.1897, 0.6281], ["Zn", 0.0017, 0.238, 0.2509], ["Zn", 0.1116, 0.7062, 0.0269], ["Mg", 0.282, 0.8607, 0.0689], ["O", 0.9617, 0.1719, 0.698], ["O", 0.6408, 0.3917, 0.8248], ["Mg", 0.0931, 0.5171, 0.8457], ["Mg", 0.6663, 0.5199, 0.9522], ["O", 0.9254, 0.9298, 0.6142], ["O", 0.385, 0.6495, 0.298], ["O", 0.818, 0.1271, 0.4712], ["O", 0.511, 0.1243, 0.8728], ["O", 0.4265, 0.3366, 0.9894], ["O", 0.1955, 0.4744, 0.2806], ["Mg", 0.1238, 0.5865, 0.423], ["O", 0.8601, 0.0155, 0.0092], ["Zn", 0.6505, 0.0964, 0.4857], ["O", 0.0054, 0.7092, 0.4962], ["Mg", 0.856, 0.4581, 0.2258], ["O", 0.7344, 0.6097, 0.825], ["Mg", 0.7797, 0.4629, 0.7409], ["Zn", 0.2312, 0.6208, 0.2122], ["Zn", 0.5892, 0.0796, 0.726], ["O", 0.6582, 0.9721, 0.1795], ["O", 0.2139, 0.2355, 0.1698], ["Zn", 0.1982, 0.0319, 0.9034], ["O", 0.2984, 0.3407, 0.4761], ["O", 0.1537, 0.4085, 0.9702], ["Mg", 0.5756, 0.2721, 0.9262], ["O", 0.0482, 0.0225, 0.8523], ["O", 0.6022, 0.7482, 0.235], ["Zn", 0.3302, 0.6416, 0.8948], ["Mg", 0.4577, 0.2147, 0.2936], ["Mg", 0.3388, 0.485, 0.382], ["O", 0.2542, 0.901, 0.2297], ["O", 0.2884, 0.673, 0.0608], ["Mg", 0.8496, 0.1848, 0.064], ["Zn", 0.8936, 0.6968, 0.0952], ["O", 0.4656, 0.899, 0.376], ["Zn", 0.9844, 0.3323, 0.7177], ["O", 0.2505, 0.2053, 0.8871], ["Zn", 0.3956, 0.0289, 0.448], ["O", 0.2913, 0.8328, 0.5164], ["Zn", 0.7215, 0.7731, 0.8718], ["Zn", 0.0903, 0.8723, 0.2524], ["Mg", 0.6258, 0.8375, 0.0785], ["Mg", 0.2922, 0.3744, 0.858], ["Mg", 0.5737, 0.338, 0.682], ["O", 0.696, 0.9313, 0.4688], ["O", 0.7579, 0.0603, 0.7787], ["O", 0.2734, 0.5809, 0.514], ["O", 0.7749, 0.4725, 0.0728], ["Zn", 0.7897, 0.9161, 0.7007], ["O", 0.9289, 0.4497, 0.8254], ["O", 0.2018, 0.0976, 0.6018], ["O", 0.6338, 0.2467, 0.2752], ["O", 0.5717, 0.402, 0.5196], ["O", 0.286, 0.1168, 0.3606], ["O", 0.8775, 0.1361, 0.2189], ["Mg", 0.9509, 0.5851, 0.5951], ["Mg", 0.2666, 0.0682, 0.2028], ["O", 0.1236, 0.7101, 0.3027], ["Mg", 0.9951, 0.7997, 0.7008], ["Zn", 0.2375, 0.2599, 0.6162], ["Zn", 0.9634, 0.3458, 0.48], ["Mg", 0.8792, 0.9676, 0.4543], ["Zn", 0.1203, 0.8309, 0.5082], ["O", 0.6533, 0.8195, 0.7044], ["Zn", 0.099, 0.2581, 0.9203], ["O", 0.839, 0.3742, 0.3702], ["Zn", 0.624, 0.1352, 0.1546], ["O", 0.6896, 0.1863, 0.0152], ["O", 0.4513, 0.854, 0.0852], ["O", 0.8645, 0.6239, 0.2394], ["O", 0.4325, 0.383, 0.2718], ["O", 0.0534, 0.4749, 0.526], ["O", 0.5968, 0.9029, 0.9174], ["O", 0.5426, 0.5674, 0.069], ["O", 0.1526, 0.358, 0.7208], ["O", 0.9804, 0.368, 0.1547], ["Mg", 0.6952, 0.6108, 0.1737], ["Mg", 0.0554, 0.0338, 0.6799], ["Mg", 0.3321, 0.2055, 0.0419], ["O", 0.4032, 0.2823, 0.6936], ["Mg", 0.9226, 0.4211, 0.996], ["Zn", 0.3004, 0.9609, 0.6337], ["O", 0.7821, 0.5722, 0.5941], ["Zn", 0.1997, 0.4898, 0.628], ["Zn", 0.7381, 0.4532, 0.4855], ["Zn", 0.7039, 0.0325, 0.9372], ["O", 0.1676, 0.8332, 0.941], ["O", 0.4488, 0.1092, 0.1651], ["O", 0.9427, 0.2467, 0.9461], ["Mg", 0.9391, 0.7267, 0.3412], ["Zn", 0.4651, 0.4318, 0.117], ["Mg", 0.5002, 0.8641, 0.7715], ["Zn", 0.4484, 0.2855, 0.5216]]}, "structure_after_r2scan": {"lattice_angstrom": [[11.441, 0.303, -0.304], [0.303, 12.041, -0.05], [-0.304, -0.05, 11.496]], "sites_fractional": [["O", 0.5208, 0.1505, 0.4025], ["O", 0.0658, 0.9531, 0.4214], ["O", 0.0054, 0.6055, 0.9896], ["Zn", 0.8944, 0.6358, 0.8518], ["O", 0.8452, 0.3496, 0.6141], ["Mg", 0.3812, 0.6782, 0.5915], ["Mg", 0.4778, 0.954, 0.2179], ["O", 0.5375, 0.6983, 0.5315], ["O", 0.6739, 0.5348, 0.3173], ["O", 0.8902, 0.8038, 0.8344], ["Zn", 0.2317, 0.2626, 0.3609], ["Mg", 0.5603, 0.8603, 0.5312], ["Mg", 0.5666, 0.65, 0.3717], ["O", 0.342, 0.9377, 0.8157], ["Mg", 0.9917, 0.892, 0.9499], ["Mg", 0.9005, 0.1109, 0.8594], ["O", 0.1387, 0.8603, 0.6811], ["Mg", 0.4543, 0.6951, 0.1476], ["Zn", 0.2475, 0.8025, 0.8016], ["Zn", 0.665, 0.6672, 0.6512], ["Mg", 0.436, 0.9868, 0.9561], ["O", 0.4017, 0.7171, 0.7635], ["Zn", 0.1363, 0.0907, 0.4694], ["O", 0.0073, 0.8495, 0.1227], ["O", 0.0152, 0.6202, 0.7285], ["Mg", 0.3396, 0.8097, 0.3638], ["O", 0.2424, 0.5587, 0.8595], ["O", 0.0682, 0.2381, 0.4109], ["Zn", 0.6951, 0.8608, 0.3175], ["O", 0.8631, 0.8732, 0.3113], ["O", 0.2822, 0.0281, 0.0393], ["O", 0.7539, 0.7277, 0.0408], ["Mg", 0.1525, 0.3976, 0.1532], ["O", 0.6065, 0.2287, 0.6266], ["Zn", 0.6788, 0.3972, 0.2248], ["O", 0.4729, 0.9837, 0.6167], ["Zn", 0.807, 0.2014, 0.3322], ["Zn", 0.8767, 0.9592, 0.1686], ["Zn", 0.3211, 0.1703, 0.7443], ["Mg", 0.7934, 0.193, 0.6321], ["Zn", 0.0231, 0.2312, 0.2367], ["Zn", 0.1564, 0.6649, 0.9823], ["Mg", 0.2704, 0.8576, 0.0721], ["O", 0.9537, 0.1727, 0.715], ["O", 0.6255, 0.4019, 0.8228], ["Mg", 0.0695, 0.4929, 0.8683], ["Mg", 0.6527, 0.5239, 0.9398], ["O", 0.921, 0.9402, 0.6265], ["O", 0.4004, 0.6495, 0.3147], ["O", 0.8134, 0.1202, 0.4746], ["O", 0.4675, 0.1264, 0.8453], ["O", 0.4116, 0.3289, 0.9868], ["O", 0.2203, 0.4851, 0.2866], ["Mg", 0.1463, 0.5627, 0.4233], ["O", 0.8487, 0.01, 0.001], ["Zn", 0.6578, 0.0725, 0.4549], ["O", 0.9797, 0.7303, 0.5204], ["Mg", 0.9156, 0.4747, 0.2959], ["O", 0.7218, 0.6143, 0.8186], ["Mg", 0.7739, 0.4563, 0.7358], ["Zn", 0.2355, 0.6352, 0.2327], ["Zn", 0.5616, 0.0992, 0.7079], ["O", 0.6492, 0.9649, 0.1833], ["O", 0.2013, 0.2318, 0.1831], ["Zn", 0.2027, 0.0287, 0.8895], ["O", 0.3335, 0.3414, 0.4612], ["O", 0.1493, 0.3922, 0.9843], ["Mg", 0.5481, 0.2678, 0.8993], ["O", 0.0433, 0.0164, 0.8624], ["O", 0.6117, 0.7398, 0.2329], ["Zn", 0.392, 0.6212, 0.896], ["Mg", 0.5042, 0.2362, 0.2601], ["Mg", 0.3905, 0.4716, 0.3679], ["O", 0.261, 0.9039, 0.2371], ["O", 0.2882, 0.6834, 0.0908], ["Mg", 0.8223, 0.1674, 0.0738], ["Zn", 0.9246, 0.7082, 0.0988], ["O", 0.4767, 0.9038, 0.3768], ["Zn", 0.9879, 0.3247, 0.7247], ["O", 0.2273, 0.2006, 0.8849], ["Zn", 0.4116, 0.0391, 0.4567], ["O", 0.3029, 0.816, 0.526], ["Zn", 0.727, 0.7808, 0.8738], ["Zn", 0.099, 0.8795, 0.2694], ["Mg", 0.6262, 0.8346, 0.0789], ["Mg", 0.2771, 0.3723, 0.866], ["Mg", 0.5337, 0.3775, 0.6812], ["O", 0.7049, 0.9195, 0.4806], ["O", 0.7381, 0.0698, 0.7559], ["O", 0.2624, 0.5614, 0.5615], ["O", 0.742, 0.4686, 0.0824], ["Zn", 0.7704, 0.9254, 0.6754], ["O", 0.9109, 0.4385, 0.8481], ["O", 0.2074, 0.0892, 0.6361], ["O", 0.6718, 0.233, 0.2192], ["O", 0.5421, 0.4365, 0.5156], ["O", 0.2755, 0.1014, 0.378], ["O", 0.9074, 0.1212, 0.2188], ["Mg", 0.9343, 0.5853, 0.573], ["Mg", 0.2608, 0.0691, 0.2096], ["O", 0.1324, 0.7171, 0.3408], ["Mg", 0.9845, 0.793, 0.6886], ["Zn", 0.2638, 0.3862, 0.6054], ["Zn", 0.953, 0.3382, 0.4855], ["Mg", 0.8905, 0.9618, 0.4595], ["Zn", 0.1273, 0.8157, 0.5114], ["O", 0.6493, 0.8238, 0.7006], ["Zn", 0.0822, 0.2488, 0.9464], ["O", 0.8175, 0.3604, 0.3643], ["Zn", 0.612, 0.1093, 0.1208], ["O", 0.6678, 0.1732, 0.9856], ["O", 0.4484, 0.8528, 0.0819], ["O", 0.8933, 0.6269, 0.2398], ["O", 0.4752, 0.3941, 0.2432], ["O", 0.0033, 0.4921, 0.4516], ["O", 0.5935, 0.9024, 0.9165], ["O", 0.5046, 0.5799, 0.0192], ["O", 0.1372, 0.4003, 0.7208], ["O", 0.9863, 0.3808, 0.1762], ["Mg", 0.7296, 0.6192, 0.1786], ["Mg", 0.0491, 0.0287, 0.692], ["Mg", 0.3249, 0.1978, 0.0389], ["O", 0.3782, 0.3296, 0.7268], ["Mg", 0.8961, 0.4037, 0.0208], ["Zn", 0.2941, 0.9446, 0.6364], ["O", 0.771, 0.5589, 0.5908], ["Zn", 0.1735, 0.5746, 0.6971], ["Zn", 0.7087, 0.4542, 0.4706], ["Zn", 0.6958, 0.0244, 0.912], ["O", 0.1606, 0.8184, 0.9385], ["O", 0.4428, 0.117, 0.1605], ["O", 0.9252, 0.2382, 0.975], ["Mg", 0.9503, 0.732, 0.3524], ["Zn", 0.4565, 0.4436, 0.089], ["Mg", 0.496, 0.8604, 0.77], ["Zn", 0.5003, 0.2816, 0.4946]]}, "run_times": ["r²SCAN and HSE06 on the channel's crystal in our DFT code (8 atoms): 26 s on 16 vCPUs (Intel Xeon).", "melt, quench and vibrations of the glass with PET-MAD, 6 runs (136 atoms): 1,378 to 4,436 s each on 4 vCPUs (AMD EPYC, Intel Xeon).", "r²SCAN relaxation of the glass in our DFT code, 6 runs (136 atoms): 295 to 636 s each on 16 vCPUs (AMD EPYC, Intel Xeon).", "levels of the glass in our DFT code, once with HSE06 and twice with dielectric-dependent PBE0, 6 runs (136 atoms): 418 to 1,185 s each on 16 vCPUs (AMD EPYC, Intel Xeon).", "melt and quench of the insulator on the channel with PET-MAD, 10 runs (256 atoms): 845 to 4,415 s each on 16 vCPUs (AMD EPYC, Intel Xeon).", "r²SCAN relaxation of the stack in our DFT code, 10 runs (256 atoms): 125 to 517 s each on 16 vCPUs (AMD EPYC, Intel Xeon)."]}